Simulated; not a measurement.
{"formula": "Hf4C3As", "space_group": "P6_3/mmc", "property": "optical response and colour of a metal", "method": {"name": "r²SCAN", "program": "dft", "known_error": "In our tests on 21 metals, its reflectance near 633 nm missed the measured one by 4 percentage points in the median, but by 19 to 28 in copper, TiN and AuAl₂, and in an earlier test by 38 in VN."}, "notes": ["The spectrum is that of independent particles, without local fields or spin–orbit coupling. The free electrons' damping isn't calculated, but taken as 0.1 eV. The transitions between bands are smeared by 0.1 eV, and their lifetimes, which would smooth peaks and dips, are left out.", "A reflectance is a flat surface's at normal incidence, and the colour is that of its mirror reflection in daylight. They and ε are means over polarisations. The film is free-standing and has that mean ε, and the sunlight is AM1.5G. The sphere is far smaller than the wavelength, and a value for a range is a mean over photon energy.", "The lowest plasmon is taken as the first energy at which ε₁ rises through zero with an ε₂ under 2, or under 5 if that zero is sharp. The strongest peak of energy loss can lie far higher. Over 8 eV ε₁ often grazes zero, so the plasmon can be many eV wide, and another zero could have counted. Its energy hasn't been tested against measurement."], "values": {"unscreened_plasma_energy_of_free_electrons_eV": 4.08, "least_unscreened_plasma_energy_over_polarisations_eV": 1.83, "polarisation_of_plasmon_and_onset": "across c", "lowest_plasmon_eV": 20.91, "interband_onset_eV": null, "reflectance_percent": {"450 nm": 39, "550 nm": 38, "633 nm": 43, "650 nm": 45}, "permittivity_at_633_nm": {"ε1": 0.96, "ε2": 11}, "interband_ε2": {"0.5 eV": 13, "0.75 eV": 15, "1 eV": 19, "1.25 eV": 26, "1.5 eV": 31, "2 eV": 11, "3 eV": 12, "5 eV": 9.4}, "colour_CIELAB": {"L*": 69, "a*": 2, "b*": -1, "C*": 2}, "sunlight_absorbed_by_an_opaque_piece_percent": 49, "daylight_through_a_10_nm_film_percent": 37, "width_of_hyperbolic_range_eV": 0.46, "absorption_of_a_small_sphere_in_water_um2_per_um3": {"400 to 700 nm": 16, "700 to 1350 nm": 6.0}, "mean_interband_ε2_from_800_to_2500_nm": 22}, "structure": {"cell": {"a": 3.364, "c": 23.045}, "sites": [["Hf", "4e", 0, 0, 0.1672], ["Hf", "4f", "1/3", "2/3", 0.0556], ["C", "2a", 0, 0, 0], ["C", "4f", "1/3", "2/3", 0.6173], ["As", "2c", "1/3", "2/3", 0.25]], "relaxed_in": "r²SCAN", "starting_structure": "a calculated one from the Open Quantum Materials Database"}, "ground_state": {"method": "r²SCAN", "program": "dft", "energy_above_hull_meV_per_atom": 0, "magnetic_order": "none"}, "notes_on_the_results": {"notes": ["The free electrons' plasma energy is 4.08 eV (4.8 across c and 1.8 along c). The plasmon is given for light polarised across c, where the crystal conducts best. That polarisation's ε₁ first rises through zero at 1.03 eV, but with an ε₂ of 12 that is too damped to count as a plasmon. The lowest zero that is sharp, or has little loss, is the plasmon at 20.91 eV.", "Up to 8 eV, the mean ε₂ of the transitions between bands has a local peak of 39 at 1.4 eV. For light polarised across c, the ε₂ of the transitions between bands is already over 1 at 0.3 eV, the lowest energy that is looked at, so no onset is given. A clear window, in which it stays under 1 just above the plasmon, is looked for only where the plasmon lies under 5 eV.", "At 633 nm, by axis, ε is −0.15 + 8.8i across c and 3.2 + 17i along c. Depending on the polarisation, it reflects 40% across c and 48% along c, a contrast of 7 points by the unrounded values.", "Between 0.5 and 5 eV, a small sphere of it in water absorbs with its most prominent peak at 1.96 eV, where its cross-section for each volume is 17 μm² per μm³ and ε is −0.12 + 8.8i for the polarisation that absorbs most. By 5 eV that cross-section has risen further, to 42. The sphere's plasmon needs ε₁ near −3.5 and a small ε₂.", "From 0.35 eV to 0.81 eV the crystal is hyperbolic: ε₁ is negative for one polarisation and positive for another, and in both larger in size than ε₂. The loss matters least at 0.41 eV, where ε is −99 + 44i across c and 20 + 8.5i along c. Its lower end is set by the positive ε₁, and just beyond it ε is 11 + 13i along c. Its upper end is set by the negative ε₁, and just beyond it ε is −15 + 15i across c."]}, "run_times": {"this_property": ["r²SCAN single point with independent-particle optics (16 atoms, 338 k-points, 242 bands, k·p interpolation between the k-points): 4.6 min on 4 vCPUs (Intel Xeon)."]}}